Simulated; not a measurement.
{"formula": "SrEuCd2Pb2", "space_group": "P3m1", "property": "relaxed structure and formation energy", "method": {"name": "r²SCAN", "program": "our DFT code", "known_error": "On alloys and other crystals with few anions or none in our tests, it missed measured formation enthalpies by 0.05 eV per atom and volumes by 1.5% on average. Its competing phases and elements may have used any of our builds. Put on one zero, their energies agreed within 0.13 meV per atom in nine of ten, but about one magnetic run in fifty ended in another state."}, "notes": ["A learned potential took the relaxation's first steps, and DFT finished it. No distortion of lower symmetry was looked for, except any that an order of spins or orbitals brings, so the crystal may be unstable against one.", "The hull is built from a list of measured and predicted phases of these elements, in the same method. Most of those were relaxed by a learned potential and then loosely by DFT, which in a few left the potential's cell as it was.", "Without spin–orbit coupling, which lowers free atoms of Tl, Pb, Bi and Po, the cohesive energy is too high.", "A label such as Cd1 counts that element's sites, in the structure's order.", "Our list of phases has no other structure of this formula, so none was compared.", "r²SCAN puts Eu's filled 4f levels too high, which narrows the gap of a compound of divalent Eu or closes it, and its volume can be 5% too small.", "r²SCAN can choose the wrong magnetic order in a metal."], "caution": "Some of these results are doubtful; see the notes after them.", "structure": {"cell": {"a": 5.036, "c": 8.145}, "sites": [["Sr", "1a", 0, 0, 0], ["Eu", "1a", 0, 0, 0.5004], ["Cd", "1b", "1/3", "2/3", 0.2066], ["Cd", "1c", "2/3", "1/3", 0.6969], ["Pb", "1b", "1/3", "2/3", 0.7894], ["Pb", "1c", "2/3", "1/3", 0.2977]], "relaxed_in": "r²SCAN", "before_relaxation": {"source": "a calculated one from the Open Quantum Materials Database", "space_group": "P3m1", "cell": {"a": 5.051, "c": 7.992}, "sites": [["Sr", "1a", 0, 0, 0], ["Eu", "1a", 0, 0, 0.4996], ["Cd", "1b", "1/3", "2/3", 0.2064], ["Cd", "1c", "2/3", "1/3", 0.6941], ["Pb", "1b", "1/3", "2/3", 0.7858], ["Pb", "1c", "2/3", "1/3", 0.2992]]}}, "values": {"formation_energy_eV_per_atom": -0.566, "energy_above_hull_meV_per_atom": 2, "cohesive_energy_eV_per_atom": 2.52, "band_gap_eV": 0.0, "states_at_fermi_level_per_eV_per_atom": 0.11, "unenhanced_sommerfeld_coefficient_mJ_per_K2_per_mol_of_atoms": 0.26, "density_g_per_cm3": 8.16, "volume_Å3_per_atom": 29.82, "magnetic_order": "antiferromagnetic", "kind_of_order_is_decided_in_this_method": false, "net_moment_μB_per_formula_unit": 0.0, "formation_energy_with_spin_orbit_eV_per_atom": -0.578, "band_gap_with_spin_orbit_eV": 0.0, "states_at_fermi_level_with_spin_orbit_per_eV_per_atom": 0.14, "dimensions_of_bonding": 3, "is_polar": true, "nearest_neighbours_Å": {"Cd–Pb": 3.0, "Eu–Cd": 3.32, "Sr–Cd": 3.36}, "neighbours": {"Sr": "6 Cd (3 at 3.36 and 3 at 3.81 Å), 6 Pb (3 at 3.38 and 3 at 3.79 Å) and 2 Eu at 4.07 and 4.08 Å", "Eu": "6 Cd (3 at 3.32 and 3 at 3.77 Å), 6 Pb (3 at 3.34 and 3 at 3.74 Å) and 2 Sr at 4.07 and 4.08 Å", "Cd1": "4 Pb (3 at 3.00 and 1 at 3.40 Å), 3 Sr at 3.36 Å and 3 Eu at 3.77 Å", "Cd2": "4 Pb (3 at 3.00 and 1 at 3.25 Å), 3 Eu at 3.32 Å and 3 Sr at 3.81 Å", "Pb1": "4 Cd (3 at 3.00 and 1 at 3.40 Å), 3 Sr at 3.38 Å and 3 Eu at 3.74 Å", "Pb2": "4 Cd (3 at 3.00 and 1 at 3.25 Å), 3 Eu at 3.34 Å and 3 Sr at 3.79 Å"}, "lowest_mixture_of_other_formulas": [{"formula": "EuCdPb", "space_group": "P6_3mc", "share_of_atoms": 0.5, "formation_energy_eV_per_atom": -0.567, "structure_is_from": "the Materials Project"}, {"formula": "SrCdPb", "space_group": "P6_3mc", "share_of_atoms": 0.5, "formation_energy_eV_per_atom": -0.57, "structure_is_by_analogy": true}], "energy_above_that_mixture_meV_per_atom": 2}, "notes_on_the_results": {"notes": ["The values with spin–orbit coupling rest on a further run, with no atom moved and the spins started along c. All the others leave it out. In our tests on six compounds, our DFT code and VASP differed by 0.01 eV per atom on average in the coupling's effect on the formation energy. The coupling's change in the states at the Fermi level is only rough, above all near a band's edge, since its tetrahedra aren't corrected for the bands' curvature.", "The states at the Fermi level are averaged over about 0.1 eV. Its bands overlap so little that this average may be what gives it most of them, so they and the Sommerfeld coefficient are only rough.", "The formation energy is relative to fcc Sr (ferromagnetic in r²SCAN, unlike the real metal; the moments lower that metal by about 8 meV per Sr atom), distorted bcc Eu (antiferromagnetic in r²SCAN), hcp Cd and fcc Pb.", "The magnetic order is undecided, since the lowest states are too close to rank with confidence.", "It has no gap, as the valence and conduction bands overlap, by at least 0.19 eV.", "With spin–orbit coupling it has no gap, as the valence and conduction bands overlap by at least 0.21 eV. Without it there is none, as they overlap by at least 0.19 eV. The two overlaps come from different k-points, so a change in them needn't all be the coupling's."]}, "run_times": {"relaxation_and_ground_state": ["The learned potential PET-OMat, first guess at the structure, which DFT may not use (6 atoms): 11 s on 4 vCPUs (AMD EPYC).", "Our DFT code, r²SCAN single point, 5 runs (spin-polarised): from 17 s (6 atoms, 75 k-points) to 2.1 min (6 atoms, 600 k-points) on 4 vCPUs (Intel Xeon), summing to 5.1 min.", "Our DFT code, r²SCAN single point, 3 runs (12 atoms, spin-polarised): from 19 s (144 k-points, light settings) to 24 s (300 k-points) on 16 vCPUs (Intel Xeon), summing to 64 s.", "Our DFT code, r²SCAN relaxation (6 atoms, 288 k-points, spin-polarised, 6 steps): 16 s on 16 vCPUs (Intel Xeon).", "Our DFT code, r²SCAN single point with band energies, 3 runs (12 atoms, 300 k-points, spin-polarised): from 31 s (bands at 26 k-points) to 92 s (bands at 95 k-points) on 16 vCPUs (Intel Xeon), summing to 2.8 min.", "Our DFT code, r²SCAN single point with density of states (12 atoms, 72 k-points, 576-point k-mesh for the density of states, spin-polarised): 37 s on 16 vCPUs (Intel Xeon).", "Our DFT code, r²SCAN+SOC single point with density of states (12 atoms, 72 k-points, 576-point k-mesh for the density of states): 86 s on 16 vCPUs (Intel Xeon).", "Our DFT code, r²SCAN+SOC single point with band energies (12 atoms, 72 k-points, bands at 10 k-points): 45 s on 16 vCPUs (Intel Xeon).", "Together these used 2.2 vCPU-hours."]}}